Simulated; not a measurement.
{"formula": "Zr5CoSb3", "space_group": "P6_3/mcm", "property": "electron–phonon coupling and superconductivity", "method": {"name": "An attempt at harmonic phonons and their coupling to the electrons by linear response in r²SCAN, without spin–orbit coupling, and then at the isotropic Eliashberg equations, with an assumed μ* of 0.13, the conventional value (arXiv:cond-mat/9604124), which we take at the phonons' root mean square energy", "program": "dft", "known_error": "In our tests on 39 superconductors it gave 0.3 to 5.5 times the measured transition temperature, and typically 1.3 times, on 20 its λ was typically 1.5 times the value inferred from experiment, and a few metals that hardly superconduct, or don't, got transitions of up to 12 K."}, "notes": ["Spin fluctuations are left out, and if they are strong here they would lower the transition, or remove it.", "The remaining notes are on the crystal's structure and ground state.", "r²SCAN puts the magnetic metals Cr, Fe and Co too low in energy beside many of their compounds, so one that has been made can seem unstable, most of all where that element is among its competing phases.", "r²SCAN can give a metal moments that are too large, or that the real one lacks, and can choose the wrong order."], "caution": "Some of these results are doubtful; see the notes after them.", "values": {"electron_phonon_coupling_lambda": null, "superconducting_temperature_K": null}, "structure": {"cell": {"a": 8.632, "c": 5.774}, "sites": [["Zr", "4d", "1/3", "2/3", 0], ["Zr", "6g", 0.2537, 0, 0.25], ["Co", "2b", 0, 0, 0], ["Sb", "6g", 0.6097, 0, 0.25]], "relaxed_in": "r²SCAN", "starting_structure": "a calculated one from the Materials Project"}, "ground_state": {"method": "r²SCAN", "program": "dft", "energy_above_hull_meV_per_atom": 17, "magnetic_order": "antiferromagnetic"}, "notes_on_the_results": {"notes": ["No value is given. The ground state has moments, which a run in PBEsol didn't keep, and this calculation is of the crystal without them.", "The run's numbers follow all the same. They may be far off.", "The DFT code relaxed the crystal again in r²SCAN, where its volume is 0.2% smaller. Linear response gave its harmonic phonons and their coupling to the electrons, on a mesh that stands for a supercell 12 Å wide. The electrons' smearing of 0.4 eV, with which the phonons were calculated, can hide a weak charge-density wave. For the sums over the Fermi surface, the phonons and their coupling were interpolated onto a much denser mesh.", "Coupling: λ = 0.63, with 0.84 states per eV per atom at r²SCAN's Fermi level. The density of states is averaged over much less than 0.1 eV, and a mean over that range differs from it. The phonons that couple have a logarithmic mean of 14.5 meV and a root mean square of 16.8 meV, so λ⟨ω²⟩ = 177 meV². That product goes inversely as the mass of the atoms that move, so it weighs light atoms most, and compares the strength of scattering only between crystals of like masses. The highest phonon is 33.4 meV.", "Phonons under 14.7 meV give half of λ. By wavevector, the 41% of the zone that couples most strongly gives half. The three lowest of the 54 branches give 14%. By the atoms that move, Zr gives 0.34, Co gives 0.08 and Sb gives 0.21.", "Transition: the isotropic Eliashberg equations give 2.9 K with an assumed repulsion of μ* = 0.13 at the phonons' root mean square energy, 4.2 K with 0.10 and 1.9 K with 0.16. McMillan's formula gives 3.2 K, and Allen and Dynes's 3.3 K.", "The anisotropic equations, which let the gap vary over the Fermi surface as it can in a clean crystal, and follow the density of states away from the Fermi level, give 3.4 K. At a quarter of that temperature, the middle 90% of the states at the Fermi level have gaps of 0.34 to 0.63 meV, a spread of 59% of their mean.", "The coupling makes the electrons 1 + λ = 1.63 times as heavy, and with that their heat capacity over the temperature is γ = 28.92 mJ/(mol K²) per formula unit. The bands alone give a plasma energy of E = 2.8 eV and a Fermi speed of v = 0.27 × 10⁶ m/s, in the mean over directions. Without defects, the London penetration depth is then ħc√(1 + λ)/E = 90 nm. Mitrović's fit gives a superconducting gap of Δ = 0.445 meV for the isotropic transition, and so a coherence length of ħv/(πΔ(1 + λ)) = 78.7 nm.", "With an eighth of the points on the mesh for the Fermi surface, λ comes out 2% lower, and the transition 0.1 K lower. The full mesh's density of states is within 3% of the converged one. The phonons' own mesh wasn't refined."]}, "run_times": {"this_property": ["r²SCAN single point (18 atoms, 36 k-points): 12 s on 4 vCPUs (AMD EPYC).", "r²SCAN single point (18 atoms, 324 k-points): 8 s on 16 vCPUs (AMD EPYC).", "r²SCAN relaxation (18 atoms, 175 k-points, 6 steps): 16 s on 16 vCPUs (AMD EPYC).", "r²SCAN DFPT electron–phonon coupling with its ground state, Boltzmann resistivity and Eliashberg equations (18 atoms, 6×6×6 k-mesh, 2×2×2 q-mesh, 14×14×14 fine k- and q-mesh): 31 min on 60 vCPUs (Intel Xeon).", "Together these used 31 vCPU-hours."]}}